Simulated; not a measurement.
{"what": "The least recoil energy that knocks SiHF off a surface, as in sputtering and in the ion step of plasma atomic layer etching", "surface": "Si₀.₅Ge₀.₅(100)-(2×1), with one H on each dimer atom, then modified (added HF: 4 in the cell, or 3.3 per nm²)", "kick": "It's given to the group SiHF, led by its Si, along the outward normal. All its atoms get the same velocity, whereas a real collision usually hits one. Of a recoil of the Si alone, only 58% would be the motion of the group as a whole, so its threshold could be quite different.", "series": "Other records change the material, its ending, the modifier, its coverage, the kicked atoms or the angle.", "method": "Born–Oppenheimer molecular dynamics in plane-wave PAW DFT, with r²SCAN in VASP, a cutoff of 400 eV and no dipole correction. It has a shifted 2×2 mesh, Gaussian smearing of 0.08 eV, whose free energy it follows, and the PAW files F, Ge, H and Si.", "search": "The kicked atoms are given one common velocity, and the rest start still, at 0 K. Velocity Verlet moves them on VASP's forces, with no thermostat and a time step that keeps each move under about 0.1 Å. As bonds stretch, the electrons are solved again from spin-polarised starts, and a lower state is taken. A trial near the threshold then goes back to about where that state became the lower. The energy that it still gains is added to the outward motion of the kicked atoms and their ligands. A trial ends once the leading atom has turned back, or has come clear, with whatever it carries, by 2.5 Å more than the covalent radii's sum and at least 4 Å, or by 0.8 Å less once it's over the whole slab and pulled by under 0.2 eV/Å. One that does neither in 1.6 ps or 700 steps, or that nears the slab's next image, counts as not leaving. One that is clear counts as leaving if it has energy to spare. That is its kinetic energy along the normal, less the binding that remains and the numerical drift of the total energy, of which a hot molecule, or one with atoms that weren't kicked, is charged only its rise's share. The binding comes from the slab and the fragment calculated apart, each neutral and as it stands. Kicks are tried until one that takes it off and one that doesn't lie within 6%. That assumes that a stronger kick never does less, which can fail where the atom runs into others or can take them with it. Where that seemed likely, a weaker kick was tried too.", "limits": "This is one site and one direction, and counts only the first flight. What leaves is taken to be neutral, and the electrons stay in their lowest state that was found. Their total spin is free to change, which a real flight may be too quick for, and would then cost more. There are no vibrations, which would spread the threshold, and no spin–orbit coupling, which would lower it for a heavy open-shell atom. It isn't the ion energy at which sputtering begins, since an ion passes on only part of its energy, and that has to be turned outwards.", "check_against_measurements": "Three thresholds in r²SCAN were checked against electron-beam damage. A threshold's largest part is the energy to free an atom, which was checked by 24 elements' cohesive energies, without zero-point or spin–orbit terms. In r²SCAN those are a mean of 0.36 eV (6%) off, and the differences between elements 0.51 eV (25%), of which 94% have the right sign. The three thresholds meet the marks that were set beforehand, and those differences miss theirs, of 20%. Neither check has a surface of this sort, so it's unchecked.", "slab": "F₄Ge₂₈H₂₈Si₂₈, over 122 Å². The slab was cut from the bulk crystal, with 7 atomic layers and an H-capped back. The lowest 2 layers and their H are held. Of the surface before its modification: The alloy is one random arrangement, with each layer half Ge and every dimer Si–Ge, whereas Ge gathers at a real face. The modified layer is the lowest, in r²SCAN+rVV10 in our DFT code, of those that learned potentials proposed after 6,158 trial structures. A plasma leaves a layer that is less ordered, and often thicker. Its lattice is r²SCAN+rVV10's, from our DFT code. Its free atoms were relaxed in r²SCAN in VASP, to a largest force of 0.03 eV/Å.", "threshold_in_r²SCAN": {"eV": 5.34, "between_eV": [5.193, 5.479], "found": "as the middle of those two kicks, to within 2.7%", "the_Si_leaves_just_above_it_as": "SiHF", "ratio_to_the_frozen_removal_energy": 1.28}, "the_kicked_atoms": {"about": "In r²SCAN, before the kick. Bonds are judged by distance, up to 1.25 times the covalent radii's sum, but none is counted between a compound's cations, and only one for an H on a non-metal. Bader's charges scatter by about 0.1 e between like atoms, and divide a bond between the host's own atoms unreliably.", "kicked_mass_Da": 48.1, "depth_of_the_Si_under_the_highest_atom_Å": 3.13, "bonds_to_the_rest_Å": {"Si–Ge": [2.37, 2.38]}, "bonds_within_the_group_Å": {"Si–H": [1.48], "Si–F": [1.62]}, "Bader_charges_e": {"the_kicked_Si": 1.67, "the_whole_group": 0.19, "mean_of_the_atoms_that_hold_it": {"Ge": -0.23}}, "the_slab's_gap_on_these_k_points_eV": 1.88}, "frozen_removal_energy": {"about": "The energy to take the kicked atoms far away with every atom frozen, theirs and the slab's, as single points on the r²SCAN structure. The slab and the free atoms are each neutral, and each the lowest that a few starting spins led to. The other methods start from r²SCAN's electronic states, and only rVV10 has long-range dispersion. Nothing relaxes, so it's more than a desorption energy.", "eV": {"r²SCAN": 4.15, "r²SCAN+rVV10": 4.37, "PBEsol": 4.02, "RPBE": 3.25, "HSE06": 4.08}, "the_methods": "agree that it costs energy", "spread_eV": 1.12, "spread_%_of_r²SCAN's": 26.9, "moments_in_r²SCAN_μB": {"free SiHF": 0, "the slab that is left": 0.0}}, "trials_in_r²SCAN": [{"kick_eV": 5.193, "outcome": "the Si turned back", "after_fs": 976, "steps_calculated": 671, "highest_rise_of_the_group's_centre_Å": 3.78, "gained_by_changes_of_spin_state_eV": 0.04, "drift_of_the_total_energy_%_of_the_kick": 2.7}, {"kick_eV": 5.479, "outcome": "SiHF leaves", "after_fs": 343, "steps_calculated": 229, "highest_rise_of_the_group's_centre_Å": 4.52, "kinetic_energy_along_the_normal_eV": 0.14, "binding_that_remains_eV": 0.02, "spare_eV": 0.1, "gained_by_changes_of_spin_state_eV": 0.01, "drift_of_the_total_energy_%_of_the_kick": 1.9}, {"kick_eV": 6.114, "outcome": "SiHF leaves", "after_fs": 202, "steps_calculated": 137, "highest_rise_of_the_group's_centre_Å": 5.21, "kinetic_energy_along_the_normal_eV": 1.13, "binding_that_remains_eV": 0.03, "spare_eV": 1.06, "gained_by_changes_of_spin_state_eV": 0.03, "drift_of_the_total_energy_%_of_the_kick": 1.5}], "the_slowest_flight_that_left": {"about": "In r²SCAN, after the kick of 5.479 eV. The rise, the kinetic energy and the pull are along the normal, for the centre of mass of the kicked atoms with any ligands that hung on them, less any that have broken away. Their moment is that within the PAW spheres, which hold only part of it.", "columns": ["fs", "rise_Å", "kinetic_energy_eV", "the_cell's_potential_energy_eV", "pull_back_eV_per_Å", "moment_μB"], "rows": [[11.8, 0.54, 4.59, 0.86, 2.81, 0.0], [23.8, 1.01, 3.13, 2.1, 3.2, 0.0], [40.3, 1.51, 1.61, 3.18, 2.82, 0.0], [65.8, 2.0, 0.57, 3.95, 1.1, 0.18], [106.3, 2.5, 0.32, 4.31, 0.07, 0.0], [154.28, 3.0, 0.21, 4.53, 0.2, 0.0], [212.54, 3.5, 0.17, 4.07, 0.03, 0.0], [275.54, 4.01, 0.15, 4.3, 0.02, 0.0], [340.04, 4.5, 0.14, 4.39, 0.0, 0.0]], "hardest_pull_eV_per_Å": 3.22, "at_a_rise_of_Å": 0.95, "as_SiHF_comes_clear": {"angle_from_the_normal_deg": 32, "kinetic_energy_of_its_sideways_motion_eV": 0.06, "kinetic_energy_of_its_rotation_and_vibration_eV": 0.42, "kinetic_energy_of_the_slab_eV": 0.58, "largest_move_of_an_atom_of_the_slab_Å": 0.74}}, "tests_of_the_method": {"The frozen removal energy in r²SCAN on a Γ-centred 3×3 mesh": {"eV": 4.15, "difference_eV": -0.01, "difference_%": -0.2}}, "structure": {"about": "In Å, with atoms counted from 0.", "cell": [[11.067, 0.0, 0.0], [0.0, 11.067, 0.0], [0.0, 0.0, 26.4]], "symbols": ["Si", "Si", "Ge", "Si", "Ge", "Si", "Ge", "Ge", "Ge", "Si", "Ge", "Si", "Si", "Si", "Ge", "Ge", "H", "H", "H", "H", "H", "H", "H", "H", "H", "H", "H", "H", "H", "H", "H", "H", "Si", "Ge", "Ge", "Si", "Ge", "Si", "Si", "Ge", "Si", "Ge", "Si", "Ge", "Si", "Ge", "Ge", "Si", "Ge", "Si", "Si", "Ge", "Si", "Ge", "Ge", "Si", "Ge", "Si", "Si", "Ge", "Ge", "Ge", "Si", "Si", "Si", "Ge", "Si", "Ge", "Si", "Ge", "Si", "Ge", "H", "H", "H", "F", "H", "F", "H", "H", "H", "F", "H", "H", "H", "H", "F", "H"], "positions": [[8.3, 5.533, 2.959], [0.0, 8.3, 2.959], [8.3, 0.0, 2.959], [0.0, 2.767, 2.959], [2.767, 5.533, 2.959], [5.533, 8.3, 2.959], [2.767, 0.0, 2.959], [5.533, 2.767, 2.959], [9.683, 4.15, 4.343], [1.383, 6.917, 4.343], [9.683, 9.683, 4.343], [1.383, 1.383, 4.343], [4.15, 4.15, 4.343], [6.917, 6.917, 4.343], [4.15, 9.683, 4.343], [6.917, 1.383, 4.343], [7.483, 4.721, 2.046], [9.133, 6.326, 2.044], [0.831, 9.102, 2.049], [10.237, 7.505, 2.044], [7.467, 10.225, 2.018], [9.121, 0.841, 2.006], [10.257, 1.954, 2.036], [0.807, 3.582, 2.037], [3.584, 6.371, 2.0], [1.93, 4.685, 2.029], [6.342, 9.119, 2.042], [4.724, 7.488, 2.036], [1.928, 10.234, 2.017], [3.598, 0.842, 2.015], [6.372, 3.599, 2.017], [4.704, 1.916, 2.021], [0.029, 5.539, 5.702], [2.723, 8.288, 5.751], [11.074, 0.024, 5.764], [2.746, 2.793, 5.669], [5.547, 5.533, 5.726], [8.275, 8.277, 5.695], [5.532, 11.067, 5.706], [8.334, 2.753, 5.789], [1.375, 4.147, 7.052], [4.147, 6.92, 7.184], [1.362, 9.681, 7.126], [4.135, 1.393, 7.046], [6.967, 4.191, 7.099], [9.663, 6.896, 7.083], [6.891, 9.662, 7.093], [9.73, 1.398, 7.194], [2.73, 5.464, 8.551], [5.523, 8.324, 8.559], [2.76, 11.03, 8.401], [5.585, 2.821, 8.427], [8.28, 5.533, 8.501], [11.026, 8.317, 8.528], [8.31, 11.047, 8.53], [0.095, 2.775, 8.473], [4.193, 4.085, 9.951], [6.873, 6.876, 9.843], [4.122, 9.758, 9.846], [6.86, 1.374, 9.91], [9.737, 4.15, 9.852], [1.371, 6.937, 9.961], [9.58, 9.606, 9.927], [1.52, 1.397, 9.772], [5.394, 5.697, 11.21], [8.079, 8.345, 11.25], [5.009, 0.457, 11.115], [8.328, 2.753, 11.274], [11.128, 5.459, 11.275], [2.535, 8.647, 11.245], [-1.649, 12.624, 13.009], [3.285, 2.19, 11.173], [10.373, 10.421, 10.876], [7.457, 3.726, 12.093], [5.37, 11.12, 12.502], [-0.071, 12.497, 12.889], [8.784, 7.627, 12.408], [-1.919, 13.327, 14.406], [1.449, 9.692, 11.576], [7.042, 9.311, 11.853], [0.612, 11.65, 10.605], [-2.202, 11.138, 13.144], [10.376, 6.095, 12.384], [2.874, 2.496, 12.619], [4.397, 6.691, 11.673], [3.102, 8.163, 12.587], [12.145, 4.424, 11.996], [6.041, 5.151, 12.427]], "held_atoms": [0, 1, 2, 3, 4, 5, 6, 7, 8, 9, 10, 11, 12, 13, 14, 15, 16, 17, 18, 19, 20, 21, 22, 23, 24, 25, 26, 27, 28, 29, 30, 31], "kicked_atoms": [68, 82, 86], "direction_of_the_kick": [0, 0, 1], "moves_of_over_0.2_Å_by_the_end_of_the_trial_at_5.479_eV": {"Ge 43": [0.07, -0.05, 0.19], "Ge 48": [0.02, -0.13, -0.15], "Ge 53": [-0.13, 0.0, -0.2], "Si 58": [-0.13, -0.25, 0.15], "Ge 59": [0.12, 0.12, 0.29], "Ge 60": [0.3, 0.26, -0.29], "Ge 61": [-0.41, -0.43, -0.36], "Ge 65": [0.19, -0.2, 0.03], "Ge 67": [0.4, 0.33, -0.04], "Si 68": [0.05, 1.29, 5.33], "Ge 69": [-0.36, -0.53, -0.16], "Si 70": [0.12, 0.18, 0.05], "H 72": [0.14, -0.14, -0.05], "H 73": [0.5, 0.34, 0.04], "F 75": [0.09, 0.03, 0.45], "H 76": [0.37, -0.37, -0.24], "F 77": [-0.04, 0.25, -0.02], "H 78": [-0.26, -0.47, -0.06], "H 79": [0.33, -0.31, 0.34], "H 80": [-0.08, 0.12, 0.16], "F 81": [-0.05, 0.24, -0.11], "H 82": [2.09, 0.27, 4.98], "H 84": [0.23, -0.1, 0.22], "H 85": [-0.38, -0.61, -0.17], "F 86": [-0.56, 1.41, 3.3], "H 87": [0.11, -0.33, -0.11]}}, "run_times": ["r²SCAN relaxation in VASP (88 atoms): 722 s on 32 vCPUs (AMD EPYC).", "single point in VASP (r²SCAN), 6 runs (85 to 88 atoms): 68 to 748 s each on 32 vCPUs (AMD EPYC, Intel Xeon).", "single points of a free atom or molecule in VASP, in several spin states (r²SCAN), 3 runs (3 atoms): 31 to 55 s each on 16 vCPUs (AMD EPYC, Intel Xeon).", "a leg of a r²SCAN trajectory in VASP, 13 runs (88 atoms): 940 to 4,744 s each on 32 vCPUs (AMD EPYC, Intel Xeon).", "single points in VASP (r²SCAN, r²SCAN+rVV10, PBEsol, RPBE), 2 runs (85 to 88 atoms): 142 to 464 s each on 32 vCPUs (AMD EPYC, Intel Xeon).", "single points of a free atom or molecule in VASP, in several spin states (r²SCAN, r²SCAN+rVV10, PBEsol, RPBE) (3 atoms): 78 s on 16 vCPUs (Intel Xeon).", "r²SCAN single point in VASP, with Bader's charges by critic2 (88 atoms): 105 s on 32 vCPUs (Intel Xeon).", "single points in VASP (r²SCAN, HSE06), 2 runs (85 to 88 atoms): 1,118 to 2,570 s each on 32 vCPUs (AMD EPYC, Intel Xeon).", "single points of a free atom or molecule in VASP, in several spin states (r²SCAN, HSE06) (3 atoms): 54 s on 16 vCPUs (Intel Xeon)."]}